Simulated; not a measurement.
{"formula": "Nb2SiTe4", "space_group": "P2_1/c", "property": "point defect", "of": {"defect": "Si vacancy"}, "method": {"name": "HSE06 supercell at one k-point, with the atoms held where r²SCAN+rVV10 left them after a search in PBEsol, and corrected for its size", "program": "VASP 6.6.1, with our DFT code for the band gap and the permittivities, and pydefect 0.10.1 for the correction"}, "notes": ["Charges from +2 to −2 were calculated, in a supercell of 56 atoms whose images lie 10.2 Å apart. There, at one mean-value k-point, away from Γ, VASP relaxed twelve defect structures with PBEsol, and then, with r²SCAN+rVV10, the best at each charge that the defect held. A relaxation stops, often at its first step in the second functional, once it is predicted to gain under 4 meV more in the first or 8 meV in the second, and that gain is counted. One that runs out of steps may have up to 50 meV left. The size correction (after Kumagai and Oba) uses a static permittivity of 9 to 23 by axis, from our DFT code's perturbation theory with r²SCAN. That functional gives this crystal a direct gap of only 0.41 eV, so the permittivity is a rough one, from a coarse k-mesh that avoids the points of high symmetry.", "VASP then ran HSE06 on three of the defect's structures and on the perfect cell, with the atoms held. Those are the states that were stable in r²SCAN or might become so, and the hybrid hasn't tested any other charge. The valence-band top is the perfect cell's highest level, moved by r²SCAN's step from its k-point to the true top, and the gap of 0.4 eV is HSE06's by our DFT code. These values leave out spin–orbit coupling, which hardly changes the ground state's gap."], "caution": "Some of these results are doubtful; see the notes after them.", "values": {"host_band_gap_eV": 0.38, "stable_charges": [0, -1], "further_charges_may_be_stable": true, "transition_levels": [{"charges": "0/-1", "above_valence_band_eV": null, "below_conduction_band_eV": null}]}, "structure": {"cell": {"a": 6.36, "b": 7.924, "c": 15.003, "beta": 106.88}, "sites": [["Nb", "4e", 0.1466, 0.0367, 0.2497], ["Nb", "4e", 0.3536, 0.7124, 0.2501], ["Si", "4e", 0.2499, 0.1255, 0.7503], ["Te", "4e", 0.0631, 0.2347, 0.881], ["Te", "4e", 0.1156, 0.733, 0.8808], ["Te", "4e", 0.3845, 0.5176, 0.6188], ["Te", "4e", 0.4362, 0.017, 0.6193]], "relaxed_in": "r²SCAN+rVV10", "starting_structure": "a calculated one from the Materials Project"}, "ground_state": {"method": "r²SCAN+rVV10", "program": "our DFT code", "energy_above_hull_meV_per_atom": 0, "magnetic_order": "none"}, "notes_on_the_results": {"notes": ["As the Fermi level rises through the gap, the defect's charge goes from 0 to −1. (0/−1) isn't settled: at a charge of 0, a further hole may well be held like the one before it, but this method can't show by how much. It isn't known whether the defect can turn positive.", "Counting from the valence-band top, the study from r²SCAN+rVV10's energies, in the same gap, has (0/−1) not settled; (−1/−2) at 0.37 eV.", "At a charge of −1, with one unpaired electron and 64% of the atoms' spin on four Nb, its 4 nearest Te (at first 2.71 Å away) move about 0.05 Å inwards, and its 4 nearest Nb (at first 2.76 to 2.83 Å away) move by under 0.05 Å on average.", "These further numbers aren't settled. By HSE06's own states, at 0, −1 and −2, (0/−1) lies 0.05 eV inside the valence band.", "The study in r²SCAN has these doubts, which the hybrid hasn't tested. Two or more of the vacancy's holes can bond the anions around it in many ways, and the search began from few of those. In our tests on cations' vacancies a wider one lowered some states by over 1 eV, and changed the stable charges of 25 of 38, mostly by adding a positive one low in the gap. So at the charges that hold that many holes the energy may be too high, and a stable charge or a level may be missing or wrong.", "The remaining notes are on the crystal's structure and ground state.", "The ground state's band edges weren't searched for again with spin–orbit coupling, so its gap with that may be too wide.", "In r²SCAN+rVV10, a gap as narrow as this crystal's is often half the real one, or less."], "on_the_method": {"known_error": "This sort of defect wasn't checked systematically, but donors' levels deeper than 0.1 eV were 0.3 eV from measured ones on average, and anion vacancies' 0.5 eV."}}, "run_times": {"this_property": ["Our DFT code, r²SCAN single point (28 atoms, 18 k-points): 20 s on 4 vCPUs (AMD EPYC).", "Our DFT code, r²SCAN single point (28 atoms, 60 k-points): 23 s on 16 vCPUs (AMD EPYC).", "Our DFT code, r²SCAN single point with band energies, 2 runs (28 atoms, 36 k-points): 29 s (bands at 26 k-points) and 50 s (bands at 92 k-points) on 16 vCPUs (AMD EPYC).", "Our DFT code, HSE06 single point with band energies, 3 runs (28 atoms, 16 k-points): from 5.5 min (bands at 3 k-points) to 8.8 min (bands at 9 k-points) on 32 vCPUs (AMD EPYC), summing to 23 min.", "Our DFT code, HSE06 single point (28 atoms, 16 k-points): 3.8 min on 32 vCPUs (AMD EPYC).", "Our DFT code, r²SCAN single point with band energies (28 atoms, 30 k-points, bands at 4 k-points): 14 s on 16 vCPUs (AMD EPYC).", "Our DFT code, r²SCAN DFPT permittivity and Born charges with their ground state (28 atoms, 18 k-points): 17 min on 16 vCPUs (AMD EPYC).", "Our DFT code, r²SCAN DFPT Γ-point phonons with their ground state (28 atoms, 18 k-points): 2.8 h on 16 vCPUs (AMD EPYC).", "pydefect, finite-size charge corrections, 14 runs: 2 to 4 s each on 4 vCPUs (AMD EPYC), summing to 43 s.", "Its runs, timed or not, include those on the perfect crystal, and the semilocal search for the defect's structures."]}}